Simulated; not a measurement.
{"formula": "Na4NiSeO6", "space_group": "C2", "property": "relaxed structure and formation energy", "method": {"name": "r²SCAN+U (U = 2.4 eV on Ni)", "program": "dft", "known_error": "On oxides and halides with a U in our tests, it missed measured formation enthalpies by 0.03 eV per atom and volumes by 1% on average. Its competing phases and elements may have used any of our builds. Put on one zero, their energies agreed within 0.13 meV per atom in nine of ten, but about one magnetic run in fifty ended in another state."}, "notes": ["A learned potential took the relaxation's first steps, and DFT finished it. No distortion of lower symmetry was looked for, except any that an order of spins or orbitals brings, so the crystal may be unstable against one.", "The hull is built from a list of measured and predicted phases of these elements, in the same method. Most of those were relaxed by a learned potential and then loosely by DFT, which in a few left the potential's cell as it was.", "The energies of the metals with a U, and of O₂, F₂ and Cl₂, each have a shift that is fitted to measured formation enthalpies.", "A label such as Na1 counts that element's sites, in the structure's order.", "The formation energy is relative to bcc Na, Ni's fitted energy, trigonal Se and O₂'s fitted energy.", "Our list of phases has no other structure of this formula, so none was compared.", "Its gap is called direct or indirect in the zone of the magnetic cell, which is twice as large as the crystal's primitive cell and folds its bands.", "In our tests on oxides of divalent Mn or Ni, the gap in r²SCAN with a U was mostly too narrow, by up to 1.8 eV.", "r²SCAN+U can choose the wrong magnetic order, or give one to a crystal that really has none."], "values": {"formation_energy_eV_per_atom": -1.485, "energy_above_hull_meV_per_atom": 30, "band_gap_eV": 2.19, "gap_is_direct": true, "least_direct_gap_eV": 2.19, "density_g_per_cm3": 4.22, "volume_Å3_per_atom": 10.67, "magnetic_order": "antiferromagnetic", "kind_of_order_is_decided_in_this_method": true, "net_moment_μB_per_formula_unit": 0.0, "dimensions_of_bonding": 3, "is_polar": true, "nearest_neighbours_Å": {"Se–O": 1.83, "Ni–O": 2.11, "Na–O": 2.24}, "neighbours": {"Na1": "6 O (2 at 2.24, 2 at 2.31 and 2 at 2.62 Å) [NaO₆ octahedron, uneven bonds, angles 71 to 111°]", "Na2 and Na3": "6 O at 2.24 to 2.52 Å [NaO₆ octahedron, uneven bonds, angles 68 to 104°]", "Na4": "6 O (2 at 2.24, 2 at 2.25 and 2 at 2.26 Å) [NaO₆ octahedron, angles 73 to 101°]", "Ni": "6 O (4 at 2.11 and 2 at 2.13 Å) [NiO₆ octahedron, angles 72 to 98°]", "Se": "6 O (2 at 1.83, 2 at 1.84 and 2 at 1.85 Å) [SeO₆ octahedron, angles 85 to 94°]", "O1, O2 and O3": "1 Se at 1.83 to 1.85 Å, 1 Ni at 2.11 to 2.13 Å and 4 Na at 2.24 to 2.62 Å"}, "shortest_distances_of_other_pairs_Å": {"Na–Na": 2.93, "Na–Ni": 3.05}, "lowest_mixture_of_other_formulas": [{"formula": "Na4SeO5", "space_group": "P-1", "share_of_atoms": 0.417, "formation_energy_eV_per_atom": -1.56, "structure_is_from": "the Materials Project"}, {"formula": "NaNiO2", "space_group": "C2/m", "share_of_atoms": 0.333, "formation_energy_eV_per_atom": -1.359, "structure_is_from": "the Materials Project"}, {"formula": "Na2SeO3", "space_group": "P2_1/c", "share_of_atoms": 0.25, "formation_energy_eV_per_atom": -1.647, "structure_is_from": "the Materials Project"}], "energy_above_that_mixture_meV_per_atom": 30}, "structure": {"cell": {"a": 5.313, "b": 9.171, "c": 5.564, "beta": 109.24}, "sites": [["Na", "2a", 0, 0, 0], ["Na", "2a", 0, 0.3196, 0], ["Na", "2a", 0, 0.6655, 0], ["Na", "2b", 0, 0.1608, 0.5], ["Ni", "2b", 0, 0.8281, 0.5], ["Se", "2b", 0, 0.4937, 0.5], ["O", "4c", 0.1956, 0.6427, 0.7013], ["O", "4c", 0.2149, 0.4841, 0.3029], ["O", "4c", 0.2261, 0.3567, 0.7024]], "relaxed_in": "r²SCAN+U (U = 2.4 eV on Ni)", "before_relaxation": {"source": "a calculated one from the Open Quantum Materials Database", "space_group": "C2", "cell": {"a": 5.327, "b": 9.188, "c": 5.559, "beta": 109.21}, "sites": [["Na", "2a", 0, 0, 0], ["Na", "2a", 0, 0.3171, 0], ["Na", "2a", 0, 0.6666, 0], ["Na", "2b", 0, 0.1597, 0.5], ["Ni", "2b", 0, 0.8275, 0.5], ["Se", "2b", 0, 0.4929, 0.5], ["O", "4c", 0.1964, 0.6435, 0.7029], ["O", "4c", 0.2164, 0.4825, 0.3003], ["O", "4c", 0.229, 0.3548, 0.7043]]}}, "notes_on_the_results": {"notes": ["The lowest orders that were compared lie within 1 meV per magnetic atom of each other, so in this method the crystal would order only below about 10 K, if at all, unless other pairs of spins couple more strongly.", "Through their 6 O, Na1 to Na3 each share edges with 8 Na, 2 Ni and 2 Se, and corners with 2 Na (Na–O–Na 160 to 162°), 2 Ni and 2 Se. Through its 6 O, Na4 shares edges with 6 Na, 3 Ni and 3 Se, and corners with 6 Na (Na–O–Na 160 to 162°). Through its 6 O, Ni shares edges with 9 Na and 3 Se, and corners with 6 Na. Through its 6 O, Se shares edges with 9 Na and 3 Ni, and corners with 6 Na.", "The relaxed crystal is itself among the listed phases, one from OQMD.", "Occupations of the d shells' natural orbitals, out of 1 for each spin, with U = 2.4 eV on Ni: Ni, majority 1.00 × 4, 0.99 and minority 0.99 × 3, 0.16, 0.15."]}, "run_times": {"relaxation_and_ground_state": ["The learned potential PET-OMat, first guess at the structure, which DFT may not use (12 atoms): 10 s on 4 vCPUs (AMD EPYC).", "r²SCAN+U single point, 7 runs: from 9 s (12 atoms, 60 k-points, light settings) to 30 s (12 atoms, 84 k-points, spin-polarised) on 4 vCPUs (Intel Xeon), summing to 1.9 min.", "r²SCAN+U single point, 4 runs (spin-polarised): from 12 s (24 atoms, 32 k-points, light settings) to 39 s (24 atoms, 144 k-points) on 16 vCPUs (Intel Xeon), summing to 1.7 min.", "r²SCAN+U relaxation (12 atoms, 84 k-points, spin-polarised, 6 steps): 13 s on 16 vCPUs (Intel Xeon).", "r²SCAN+U single point with band energies, 3 runs (24 atoms, 144 k-points, spin-polarised): from 44 s (bands at 15 k-points) to 54 s (bands at 145 k-points) on 16 vCPUs, summing to 2.5 min.", "Together these used 78 vCPU-minutes."]}}